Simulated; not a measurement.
{"formula": "Hg2CdZnS4", "space_group": "I-42m", "property": "point defect", "of": {"defect": "Cr on Zn's site"}, "method": {"name": "HSE06 supercell at one k-point, with the atoms held where r²SCAN left them after a search in PBEsol, and corrected for its size", "program": "VASP 6.6.1, with our DFT code for the band gap and the permittivities, and pydefect 0.10.1 for the correction", "known_error": "Twelve levels of V to Ni in five semiconductors, none an oxide or halide, lay 0.2 eV too near the valence band on average and up to 0.75."}, "notes": ["Charges from +4 to −2 were calculated, in a supercell of 48 atoms whose images lie 10.8 Å apart. There, at one mean-value k-point, away from Γ, VASP relaxed 40 defect structures with PBEsol, and then, with r²SCAN, the best at each charge that the defect held. A relaxation stops, often at its first step in the second functional, once it is predicted to gain under 4 meV more in the first or 8 meV in the second, and that gain is counted. One that runs out of steps may have up to 50 meV left. The size correction (after Kumagai and Oba) uses a static permittivity of 12.9 to 16.5 by axis.", "VASP then ran HSE06 on six of the defect's structures and on the perfect cell, with the atoms held. Those are the states that were stable in r²SCAN or might become so, with any other spin that lay lowest in PBEsol but that neither of the two could hold, and the hybrid hasn't tested any other charge. The valence-band top is the perfect cell's highest level, moved by r²SCAN's step from its k-point to the true top, and the gap of 1.4 eV is HSE06's by our DFT code. These values leave out spin–orbit coupling, which hardly changes the ground state's gap.", "Only the nearest neighbours are listed, so longer bonds may be left out."], "caution": "Some of these results are doubtful; see the notes after them.", "structure": {"cell": {"a": 5.783, "c": 11.514}, "sites": [["Hg", "4d", 0, 0.5, 0.25], ["Cd", "2a", 0, 0, 0], ["Zn", "2b", 0, 0, 0.5], ["S", "8i", 0.2349, 0.2349, 0.3835]], "relaxed_in": "r²SCAN", "starting_structure": "a calculated one from the Alexandria database"}, "values": {"host_band_gap_eV": 1.37, "stable_charges": [2, 1, 0], "transition_levels": [{"charges": "+2/+1", "above_valence_band_eV": 0.2, "below_conduction_band_eV": 1.17}, {"charges": "+1/0", "above_valence_band_eV": 0.83, "below_conduction_band_eV": 0.54}]}, "ground_state": {"method": "r²SCAN", "program": "our DFT code", "energy_above_hull_meV_per_atom": 24, "magnetic_order": "none"}, "repeats": [{"of": "the study of a defect in HSE06", "report": ["Our DFT code repeated one HSE06 run for each charge that counts, on the structure that was picked from VASP's runs, with its own PAW files. Counting from the valence-band top, it has (+2/+1) at 0.20 eV (0.20 eV); (+1/0) at 0.84 eV (0.83 eV). VASP's values are in brackets. The gap, the step from the supercell's k-point to the true valence-band top and the permittivity weren't repeated. Our DFT code's orbitals weren't examined, so VASP's runs decide which states count.", "VASP finds no acceptor level, and the states that our DFT code repeated give none."], "run_times": {"this_calculation": ["Our DFT code, HSE06 single point, 5 runs (48 atoms, 1 k-point): from 40 s to 2.5 min (spin-polarised, charged cell) on 16 vCPUs (AMD EPYC), summing to 8.6 min.", "pydefect, finite-size charge corrections, 3 runs: 2 s each on 4 vCPUs (Intel Xeon), summing to 6 s.", "Our DFT code, r²SCAN single point with band energies (8 atoms, 5×5×5 k-mesh, bands at 26 k-points): 11 s on 4 vCPUs (AMD EPYC).", "Together these used 2.3 vCPU-hours."]}}], "notes_on_the_results": {"notes": ["As the Fermi level rises through the gap, the defect's charge goes from +2 to +1, then 0. (+2/+1) lies 0.20 eV above the valence-band top and 1.17 eV below the conduction-band bottom. (+1/0) lies 0.83 eV above the valence-band top and 0.54 eV below the conduction-band bottom. No negative state was found to be stable in the gap.", "Counting from the valence-band top, the study from r²SCAN's energies, in the same gap, has (+2/+1) at 0.58 eV; (+1/0) at 1.17 eV.", "At a charge of +2, with two unpaired electrons and 84% of the atoms' spin on one Cr, it has 4 S at 2.23 Å, where Zn had 4 S at 2.34 Å. At a charge of +1, with three unpaired electrons and 90% of the atoms' spin on one Cr, it has 4 S at 2.30 to 2.32 Å, where Zn had 4 S at 2.34 Å. At a charge of 0, with four unpaired electrons and 94% of the atoms' spin on one Cr, it has 4 S at 2.38 Å, where Zn had 4 S at 2.34 Å.", "In HSE06 some of the charge is in a band at a charge of +4 and −2, so those are left out.", "Where Cr has a partly filled d or f shell, its levels are less sure, since its structures and spins come from semilocal functionals, and a hybrid too can misplace such a shell. That near the valence-band top, and at so high a charge, (+2/+1) may not lie in the gap at all, given the error of the correction for the cell's size.", "The remaining notes are on the crystal's structure and ground state.", "Without spin–orbit coupling, a narrow gap in r²SCAN of a compound of Sb, Te, Hg or Tl can be too wide as well as too narrow."]}, "run_times": {"this_property": ["Our DFT code, HSE06 single point (8 atoms, 75 k-points): 32 s on 16 vCPUs (AMD EPYC).", "Our DFT code, r²SCAN single point with band energies (8 atoms, 5×5×5 k-mesh, bands at 4 k-points): 8 s on 4 vCPUs (AMD EPYC).", "Our DFT code, r²SCAN DFPT Γ-point phonons, permittivity and Born charges with their ground state (8 atoms, 200 k-points, further k-points of its own for the field's response): 52 s on 16 vCPUs (AMD EPYC).", "pydefect, finite-size charge corrections, 46 runs: 1 to 3 s each on 4 vCPUs, summing to 1.8 min.", "Its runs, timed or not, include those on the perfect crystal, and the semilocal search for the defect's structures."]}}